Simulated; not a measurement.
{"formula": "In3GaO6", "space_group": "Ia-3", "property": "point defect", "of": {"defect": "Si on Ga's site"}, "method": {"name": "r²SCAN supercell at one k-point, searched from several starting structures in PBEsol, corrected for its size, and set against HSE06's band edges", "program": "VASP 6.6.1, with our DFT code for the band edges and the permittivity, and pydefect 0.10.1 for the correction", "known_error": "Twenty donors' levels were 0.15 eV from measured ones on average, but the seven deeper than 0.1 eV were 0.4 off and the worst 1.4; formation energies were 0.5 eV off for Schottky and Frenkel pairs, nearly all in halides, and a like calculation of neutral oxygen vacancies was 0.8 eV off."}, "notes": ["Charges from +1 to −1 were calculated, in a supercell of 80 atoms whose images lie 9.9 Å apart. There, at one mean-value k-point, away from Γ, VASP relaxed seven defect structures with PBEsol, and then, with r²SCAN, the best at each charge that the defect held. A relaxation stops, often at its first step in the second functional, once it is predicted to gain under 4 meV more in the first or 8 meV in the second, and that gain is counted. One that runs out of steps may have up to 50 meV left. The size correction (after Kumagai and Oba) uses a static permittivity of 11.2.", "A DX centre isn't ruled out, since the search has missed that deep state of charge −1 in other such donors. Only the nearest neighbours are listed, so longer bonds may be left out. HSE06 often makes so wide a gap too narrow, by a few tenths of an eV or, in the widest, by over 2 eV, so levels may lie further from one edge or both than is given, and one just inside the true gap may be missed. The edges' error also passes into the formation energies of charged states, and of those with a shallow or localised carrier.", "The remaining notes are on the crystal's structure and ground state.", "The gap of an oxide of Zn, Cd, In or tetravalent Sn in r²SCAN is often half the real one."], "caution": "Some of these results are doubtful; see the notes after them.", "structure": {"cell": {"a": 9.935}, "sites": [["In", "24d", 0.2864, 0, 0.25], ["Ga", "8a", 0, 0, 0], ["O", "48e", 0.0868, 0.1331, 0.6291]], "relaxed_in": "r²SCAN", "starting_structure": "an ordered model of a disordered alloy, made by putting other elements into a structure from the Materials Project or the Crystallography Open Database and relaxing it with the learned potential PET-OMat"}, "values": {"host_band_gap_eV": 2.75, "stable_charges": [1, 0], "further_charges_may_be_stable": true, "transition_levels": [{"charges": "+1/0", "above_valence_band_eV": 2.72, "below_conduction_band_eV": 0.02, "kind": "shallow donor"}], "formation_energy_with_fermi_level_at_valence_band_top_eV": {"+1": -1.63, "0": 1.09}, "formation_energy_with_fermi_level_in_mid_gap_eV": -0.26, "growth_for_these_energies": {"favours_the_defect": "most", "chemical_potentials_from_elements_at_0_K_eV": {"Si": -3.05, "Ga": -0.63}, "in_equilibrium_with": ["the phases into which the crystal would decompose, in its place", "solid In₂O₃ from the Materials Project", "solid InO from Alexandria", "solid In₂Si₂O₇ from the Materials Project"]}}, "ground_state": {"method": "r²SCAN", "program": "our DFT code", "energy_above_hull_meV_per_atom": 39, "magnetic_order": "none"}, "notes_on_the_results": {"notes": ["Aligned by the mean electrostatic potential, HSE06's valence-band top lies 0.74 eV below r²SCAN's, and its conduction-band bottom 0.23 eV above r²SCAN's, whose gap is 1.78 eV with the supercell's settings. Unless it is said below, a deep level stays put while those edges move, so its depth changes by that edge's shift.", "The level (+1/0) is shallow: no deeper state of its electron was found by a search that began in PBEsol, and a hydrogen-like model with a calculated band mass of 0.22 free-electron masses binds it by roughly 0.023 eV.", "At a charge of +1, it has 6 O at 1.85 Å, where Ga had 6 O at 2.03 Å.", "These energies put the crystal 39 meV per atom above its competing phases of other formulas, so it is taken as level with them, which narrows the chemical potentials' range or fixes them.", "O₂ is taken as no richer than at 1000 K and 1 bar, and all else is at 0 K. With the Fermi level less than 1.63 eV above the valence-band top its energy is below zero, so it would form until it had pushed the Fermi level back.", "The remaining notes are on the crystal's structure and ground state.", "Another structure of this formula, one from Alexandria in space group R-3, lies 19 meV per atom below the crystal."]}, "run_times": {"this_property": ["Our DFT code, r²SCAN single point (40 atoms, 3×3×3 k-mesh): 15 s on 4 vCPUs (Intel Xeon Platinum 8259CL).", "Our DFT code, HSE06 single point with band energies (40 atoms, 3×3×3 k-mesh, bands at 2 k-points): 2.5 min on 16 vCPUs (AMD EPYC).", "Our DFT code, r²SCAN single point with band energies (40 atoms, 32 k-points, bands at 4 k-points): 28 s on 4 vCPUs (AMD EPYC).", "Our DFT code, r²SCAN DFPT Γ-point phonons, permittivity and Born charges with their ground state (40 atoms, 32 k-points, 32-point k-mesh for the density and further k-points of its own for the field's response): 2.5 min on 16 vCPUs (AMD EPYC).", "pydefect, finite-size charge corrections, 6 runs: 2 to 3 s each on 4 vCPUs (AMD EPYC), summing to 15 s.", "Its runs, timed or not, include those on the perfect crystal, and any on an element, but not those behind its hull of competing phases."]}}